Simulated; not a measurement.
{"formula": "SrClF", "space_group": "P4/nmm", "property": "relaxed structure and ground state", "method": {"name": "BEEF-vdW", "program": "VASP 6.6.1", "in_general": "The crystal is relaxed with density functional theory in VASP, a plane-wave PAW code, using BEEF-vdW, a nonlocal van der Waals functional that was trained on molecules, solids and surfaces, with spin. DFT starts from a learned potential's guess (PET-MAD or PET-OMat) where that lies near the starting structure, and from the starting structure too where the guess goes far. A few collinear magnetic orders are tried wherever a moment survives, and the relaxation keeps the starting symmetry unless such an order lowers it. All this is at 0 K, for perfectly ordered crystals, without zero-point energy, spin–orbit coupling or a Hubbard U. VASP gives the energies, forces and stresses, and our own optimiser moves the atoms and the cell, with the stress corrected for the finite cutoff."}, "values": {"volume_Å3_per_atom": 21.02, "density_g_per_cm3": 3.74, "formation_energy_eV_per_atom": -3.441, "band_gap_eV": 6.19, "least_direct_gap_eV": 6.19, "magnetic_order": "none"}, "structure": {"origin_choice": 2, "cell": {"a": 4.206, "c": 7.129}, "sites": [["Sr", "2c", 0.25, 0.25, 0.2002], ["Cl", "2c", 0.25, 0.25, 0.6436], ["F", "2a", 0.75, 0.25, 0]], "relaxed_in": "BEEF-vdW", "starting_structure": "a measured one from the Crystallography Open Database", "before_relaxation": {"space_group": "P4/nmm", "origin_choice": 2, "cell": {"a": 4.126, "c": 6.958}, "sites": [["Sr", "2c", 0.25, 0.25, 0.2015], ["Cl", "2c", 0.25, 0.25, 0.6429], ["F", "2a", 0.75, 0.25, 0]]}}, "measured": ["Measured at an unlisted temperature: a = 4.126 Å and c = 6.958 Å (Sauvage, Acta Crystallographica B, 1974; COD 9013892). The relaxed volume is 6.5% larger. In the measured cell, the relaxed fractional coordinates put every atom within 0.01 Å of its measured place."], "notes_on_the_results": {"notes": ["Relaxed SrClF: space group P4/nmm, 6 atoms in the primitive cell, 21.02 Å³ per atom, 3.74 g/cm³", "Neighbours: Sr has 4 F at 2.54 Å and 5 Cl (1 at 3.16 and 4 at 3.18 Å). Cl has 5 Sr (1 at 3.16 and 4 at 3.18 Å). F has 4 Sr at 2.54 Å.", "Formation energy: −3.441 eV per atom, from fcc Sr (space group Fm-3m), Cl₂ molecules and F₂ molecules.", "Magnetism: no moments survive from a start with parallel spins.", "Band gap (BEEF-vdW): 6.19 eV, direct, at Γ."]}, "run_times": {"this_calculation": ["VASP, BEEF-vdW single point, 2 runs (6 atoms): 23 s (36 k-points, spin-polarised, light settings) and 38 s (150 k-points) on 16 vCPUs.", "The learned potential PET-OMat, finite-difference Hessian to precondition DFT's relaxation (6 atoms): 5 s on 4 vCPUs (AMD EPYC).", "VASP, BEEF-vdW relaxation (6 atoms, 36 k-points, 3 steps): 66 s on 16 vCPUs (AMD EPYC).", "VASP, BEEF-vdW single point with band energies (6 atoms, 64 k-points, bands at 69 k-points): 52 s on 16 vCPUs (AMD EPYC).", "Together these used 48 vCPU-minutes."]}}